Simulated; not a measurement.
{"material": "amorphous Nb₀.₆Ge₀.₄O₂.₃ on Si", "family": "amorphous insulators on silicon, germanium and other cubic channels", "design": {"channel": "Si", "host": "Nb", "guest": "Ge", "share": 0.4, "nitrogen": 0}, "what": "one periodic stack of amorphous Nb₀.₆Ge₀.₄O₂.₃ and Si(001), with two interfaces", "formula": "Nb20Ge13O92Si88", "method": "A stack is periodic, with two abrupt interfaces on Si(001), and has no native oxide, interlayer, hydrogen or fixed charge. The insulator has just enough extra anions to take the electrons of the faces' cut bonds. The insulator was melted and quenched between the faces by the learned potential PET-MAD, with every mass set to 25 u, under restraints that keep the channel whole, its back bonds free of anions, the anions apart and the film unpolarised. Then r²SCAN relaxed it for up to about eight steps at one k-point, with the channel's inner planes held, and lined up the two sides by the potentials at their atoms. The insulator's edges are medians over 6 cells of the glass alone, which PET-MAD quenched and r²SCAN relaxed. They are from PBE0 with 1/ε∞ of exact exchange, in one snapshot of PET-MAD's zero-point and 300 K vibrations. The channel's edges are HSE06's at r²SCAN's lattice, with the valence edge raised as spin–orbit coupling raises r²SCAN's. The code is our DFT code, but for the channel's lattice and spin–orbit shift and the glass's ε∞, which are VASP's.", "check_against_measurements": {"summary": "This method failed its check, against internal photoemission from one group on 12 channels and photoemission from seven groups on silicon. Between channels, a change in the insulator's conduction edge over the channel's valence edge was 0.68 eV off (root mean square), where 0.5 was allowed and predicting no change gives 0.70. A change of insulator was 0.69 eV off for electrons, against 0.64, and 0.87 for holes, against 0.92. Without silica, both were about twice as far off as predicting no change. Against internal photoemission, the conduction edges of insulators other than silica lay 0.5 eV too low on silicon, on average, and 0.5 eV too high on germanium. Barriers for holes were 0.7 eV too high on average, and Al₂O₃'s and HfO₂'s on silicon 0.9 to 2.3 eV too high. Nine of the alloy channels weren't compared, SiGe among them. The channel's gap, which the barrier for electrons subtracts, is unchecked, as are the density, the permittivity and the bonds.", "properties": {}}, "caveats": ["The potential feels no long-range field, and it sets where the ions near the interface end up, and so the interface's dipole. Melting eight pairs again in r²SCAN moved their mean barriers by up to 0.7 eV, and the standard errors leave that out.", "A stack has a gap if r²SCAN gives it over 0.3 eV at its one k-point. The others are averaged in, and the mean is unsound if they are the majority.", "By our own rule, a cell is partly crystallised if its cations' strongest Bragg peak is over half a perfect crystal's. Glassy ones have 0.15 to 0.4 of it, and some lie between.", "The hybrid's gaps of these glasses can miss those of real films by about 2 eV either way. Silica's is 9.9 eV against a measured 8.9 (Afanas'ev and Stesmans, 2000)."], "this_stack": {"electron_barrier_ev": 0.466, "hole_barrier_ev": 4.6, "r2scan_gap_at_one_k_point_ev": 0.048}, "mean_of_all_stacks": {"electron_barrier_ev": 1.061, "hole_barrier_ev": 4.006, "percent_with_a_gap": 50.0}, "partly_crystallised": false, "strongest_bragg_peak_of_the_cations": 0.264, "mean_atom_of_the_channel_faces": {"bonds_to_insulator_anions": 2.125, "bonds_to_insulator_cations": 0.0, "bonds_along_the_face": 0.0, "share_with_under_four_bonds": 0.0}, "largest_force_left_ev_angstrom": 0.357, "quench_ps": 14.4, "structure_from_learned_potential": {"lattice_angstrom": [[10.88, 0.0, 0.0], [0.0, 10.88, 0.0], [0.0, 0.0, 33.409]], "sites_fractional": [["Si", 0.9692, 0.9913, 0.4103], ["Si", 0.2725, 0.2649, 0.4115], ["Si", 0.9847, 0.4697, 0.406], ["Si", 0.2659, 0.7713, 0.4087], ["Si", 0.4741, 0.9738, 0.4047], ["Si", 0.7674, 0.2778, 0.4057], ["Si", 0.4722, 0.482, 0.4069], ["Si", 0.776, 0.7685, 0.4057], ["Si", 0.1296, 0.3654, 0.3665], ["Si", 0.3748, 0.1269, 0.3664], ["Si", 0.1216, 0.8839, 0.3705], ["Si", 0.3669, 0.6254, 0.3667], ["Si", 0.6215, 0.3811, 0.3665], ["Si", 0.8699, 0.1285, 0.3664], ["Si", 0.6236, 0.8689, 0.3663], ["Si", 0.8824, 0.6227, 0.3668], ["Si", 0.0005, 0.2473, 0.3257], ["Si", 0.2476, 0.002, 0.3268], ["Si", 0.0045, 0.753, 0.327], ["Si", 0.2455, 0.4988, 0.3258], ["Si", 0.5021, 0.2495, 0.3258], ["Si", 0.7463, 0.9996, 0.3261], ["Si", 0.4981, 0.7455, 0.3258], ["Si", 0.7505, 0.5034, 0.3261], ["Si", 0.125, 0.125, 0.2849], ["Si", 0.375, 0.375, 0.2849], ["Si", 0.125, 0.625, 0.2849], ["Si", 0.375, 0.875, 0.2849], ["Si", 0.625, 0.125, 0.2849], ["Si", 0.875, 0.375, 0.2849], ["Si", 0.625, 0.625, 0.2849], ["Si", 0.875, 0.875, 0.2849], ["Si", 0.0, 0.0, 0.2442], ["Si", 0.25, 0.25, 0.2442], ["Si", 0.0, 0.5, 0.2442], ["Si", 0.25, 0.75, 0.2442], ["Si", 0.5, 0.0, 0.2442], ["Si", 0.75, 0.25, 0.2442], ["Si", 0.5, 0.5, 0.2442], ["Si", 0.75, 0.75, 0.2442], ["Si", 0.125, 0.375, 0.2035], ["Si", 0.375, 0.125, 0.2035], ["Si", 0.125, 0.875, 0.2035], ["Si", 0.375, 0.625, 0.2035], ["Si", 0.625, 0.375, 0.2035], ["Si", 0.875, 0.125, 0.2035], ["Si", 0.625, 0.875, 0.2035], ["Si", 0.875, 0.625, 0.2035], ["Si", 0.0, 0.25, 0.1628], ["Si", 0.25, 0.0, 0.1628], ["Si", 0.0, 0.75, 0.1628], ["Si", 0.25, 0.5, 0.1628], ["Si", 0.5, 0.25, 0.1628], ["Si", 0.75, 0.0, 0.1628], ["Si", 0.5, 0.75, 0.1628], ["Si", 0.75, 0.5, 0.1628], ["Si", 0.125, 0.125, 0.1221], ["Si", 0.375, 0.375, 0.1221], ["Si", 0.125, 0.625, 0.1221], ["Si", 0.375, 0.875, 0.1221], ["Si", 0.625, 0.125, 0.1221], ["Si", 0.875, 0.375, 0.1221], ["Si", 0.625, 0.625, 0.1221], ["Si", 0.875, 0.875, 0.1221], ["Si", 0.9967, 0.0021, 0.081], ["Si", 0.2507, 0.2499, 0.0802], ["Si", 0.9961, 0.4989, 0.0792], ["Si", 0.2498, 0.7535, 0.083], ["Si", 0.4969, 0.0008, 0.0799], ["Si", 0.7569, 0.2482, 0.0813], ["Si", 0.4987, 0.5018, 0.0828], ["Si", 0.7538, 0.7475, 0.0797], ["Si", 0.1239, 0.3736, 0.0392], ["Si", 0.3734, 0.1275, 0.037], ["Si", 0.1265, 0.8765, 0.0424], ["Si", 0.3776, 0.6326, 0.0437], ["Si", 0.6267, 0.3765, 0.0459], ["Si", 0.8863, 0.1342, 0.0386], ["Si", 0.6277, 0.8753, 0.0407], ["Si", 0.8729, 0.621, 0.0347], ["Si", 0.0576, 0.2349, 0.9852], ["Si", 0.2319, 0.0064, 0.9977], ["Si", 0.0318, 0.7353, 0.9985], ["Si", 0.2369, 0.5281, 0.004], ["Si", 0.5249, 0.2462, 0.0021], ["Si", 0.7288, 0.0304, 0.0032], ["Si", 0.5239, 0.7257, 0.0012], ["Si", 0.7448, 0.5441, 0.98], ["O", 0.1144, 0.5087, 0.6941], ["O", 0.7607, 0.9726, 0.9594], ["O", 0.7309, 0.7087, 0.4474], ["O", 0.1712, 0.9647, 0.6242], ["O", 0.9338, 0.437, 0.8894], ["O", 0.7589, 0.4178, 0.5563], ["Nb", 0.0082, 0.4275, 0.6572], ["Nb", 0.6451, 0.8678, 0.6056], ["O", 0.878, 0.7708, 0.6744], ["O", 0.4003, 0.8825, 0.6552], ["O", 0.7591, 0.2877, 0.8829], ["O", 0.0732, 0.5067, 0.612], ["O", 0.9762, 0.7212, 0.4882], ["O", 0.9617, 0.9372, 0.5302], ["Nb", 0.0787, 0.1213, 0.6362], ["O", 0.4629, 0.751, 0.8802], ["Nb", 0.7742, 0.7233, 0.7895], ["Nb", 0.8407, 0.2754, 0.5719], ["O", 0.5286, 0.5522, 0.4455], ["O", 0.5386, 0.0602, 0.8385], ["O", 0.7549, 0.0134, 0.4938], ["O", 0.4902, 0.7913, 0.7332], ["O", 0.1539, 0.3103, 0.9561], ["Ge", 0.4266, 0.5917, 0.864], ["O", 0.6091, 0.533, 0.6889], ["O", 0.7096, 0.1737, 0.5831], ["O", 0.3814, 0.3864, 0.6606], ["Nb", 0.4302, 0.1419, 0.8792], ["Ge", 0.138, 0.0805, 0.8488], ["O", 0.3986, 0.6468, 0.6629], ["O", 0.2412, 0.4102, 0.8857], ["O", 0.5322, 0.4759, 0.608], ["O", 0.4216, 0.6291, 0.8099], ["Nb", 0.6276, 0.3452, 0.9147], ["O", 0.2209, 0.2189, 0.615], ["O", 0.5548, 0.1691, 0.5128], ["Nb", 0.6067, 0.656, 0.4849], ["O", 0.79, 0.8546, 0.5804], ["O", 0.8731, 0.3765, 0.4193], ["Ge", 0.3717, 0.8376, 0.9252], ["O", 0.6257, 0.1369, 0.995], ["O", 0.2145, 0.7143, 0.451], ["O", 0.3722, 0.8725, 0.4193], ["O", 0.8748, 0.4986, 0.6862], ["O", 0.1224, 0.7748, 0.8376], ["O", 0.9866, 0.0155, 0.675], ["O", 0.6332, 0.8017, 0.807], ["O", 0.106, 0.971, 0.8875], ["Ge", 0.7199, 0.0253, 0.9116], ["O", 0.0333, 0.6952, 0.7535], ["O", 0.082, 0.013, 0.8053], ["O", 0.5181, 0.7827, 0.4922], ["O", 0.9709, 0.1371, 0.5978], ["O", 0.8919, 0.8462, 0.7914], ["O", 0.9487, 0.7057, 0.8843], ["Ge", 0.5655, 0.1363, 0.563], ["O", 0.2775, 0.4639, 0.5793], ["O", 0.0199, 0.8039, 0.9543], ["Nb", 0.0757, 0.8401, 0.791], ["O", 0.0559, 0.2635, 0.6702], ["O", 0.6801, 0.899, 0.8831], ["O", 0.66, 0.5012, 0.8916], ["Nb", 0.8354, 0.5701, 0.8865], ["O", 0.5767, 0.7242, 0.5865], ["O", 0.2407, 0.7451, 0.9106], ["O", 0.4274, 0.9615, 0.8956], ["Nb", 0.6511, 0.5586, 0.5724], ["O", 0.0531, 0.2111, 0.8626], ["O", 0.2903, 0.1254, 0.8442], ["O", 0.5381, 0.0273, 0.4449], ["O", 0.3177, 0.4897, 0.9653], ["O", 0.4592, 0.2355, 0.5837], ["O", 0.7076, 0.2261, 0.4473], ["O", 0.7331, 0.9855, 0.6465], ["O", 0.9877, 0.054, 0.4545], ["O", 0.1585, 0.7555, 0.6794], ["O", 0.2133, 0.1938, 0.4463], ["O", 0.1308, 0.6254, 0.9894], ["O", 0.6323, 0.7769, 0.6621], ["Nb", 0.7612, 0.6257, 0.6778], ["O", 0.3758, 0.3749, 0.4205], ["Ge", 0.1441, 0.6438, 0.7203], ["O", 0.0532, 0.5127, 0.447], ["O", 0.9402, 0.2427, 0.9532], ["Ge", 0.4858, 0.51, 0.6574], ["Ge", 0.6401, 0.1065, 0.4736], ["O", 0.0093, 0.6927, 0.569], ["Nb", 0.2451, 0.818, 0.6373], ["O", 0.7484, 0.6709, 0.7378], ["Ge", 0.4858, 0.7717, 0.6823], ["Nb", 0.5361, 0.8911, 0.8475], ["Nb", 0.0826, 0.8055, 0.9008], ["Ge", 0.9109, 0.0584, 0.5], ["O", 0.8618, 0.0821, 0.8941], ["O", 0.3295, 0.1682, 0.9234], ["O", 0.5517, 0.541, 0.5285], ["O", 0.2404, 0.7119, 0.5936], ["Nb", 0.922, 0.2459, 0.8974], ["O", 0.1179, 0.0971, 0.9845], ["O", 0.2866, 0.6247, 0.7423], ["O", 0.9102, 0.2039, 0.5237], ["O", 0.4752, 0.3167, 0.8832], ["O", 0.7189, 0.4046, 0.9621], ["O", 0.4939, 0.3155, 0.9594], ["O", 0.8718, 0.8785, 0.417], ["Ge", 0.1537, 0.5867, 0.5733], ["Nb", 0.3728, 0.7508, 0.7738], ["O", 0.7989, 0.6026, 0.8288], ["O", 0.8897, 0.3496, 0.6194], ["Nb", 0.3013, 0.3496, 0.9292], ["O", 0.6147, 0.6109, 0.9898], ["O", 0.6043, 0.1405, 0.9128], ["Nb", 0.3417, 0.3358, 0.6072], ["O", 0.812, 0.6127, 0.9423], ["O", 0.395, 0.8754, 0.8123], ["O", 0.1646, 0.5677, 0.5212], ["O", 0.7551, 0.5984, 0.6226], ["O", 0.4764, 0.778, 0.9589], ["Ge", 0.1046, 0.6306, 0.4772], ["O", 0.2222, 0.8445, 0.7607], ["Nb", 0.9024, 0.7717, 0.5369], ["O", 0.5433, 0.9875, 0.5808], ["O", 0.2827, 0.9266, 0.9607], ["O", 0.752, 0.6693, 0.5306], ["Ge", 0.8627, 0.9239, 0.6659]]}, "structure_after_r2scan": {"lattice_angstrom": [[10.88, 0.0, 0.0], [0.0, 10.88, 0.0], [0.0, 0.0, 33.409]], "sites_fractional": [["Si", 0.9711, 0.9877, 0.4091], ["Si", 0.2718, 0.2651, 0.4106], ["Si", 0.9861, 0.4686, 0.4054], ["Si", 0.2675, 0.7714, 0.4081], ["Si", 0.4758, 0.9736, 0.4052], ["Si", 0.7691, 0.2768, 0.4056], ["Si", 0.4712, 0.481, 0.4057], ["Si", 0.7772, 0.7667, 0.4056], ["Si", 0.1297, 0.3658, 0.3658], ["Si", 0.3765, 0.126, 0.3667], ["Si", 0.1233, 0.8829, 0.3701], ["Si", 0.367, 0.6254, 0.3664], ["Si", 0.6224, 0.3799, 0.3668], ["Si", 0.8711, 0.1274, 0.3667], ["Si", 0.6248, 0.8688, 0.3668], ["Si", 0.8832, 0.6222, 0.3667], ["Si", 0.0004, 0.2473, 0.3255], ["Si", 0.249, 0.0023, 0.3266], ["Si", 0.0048, 0.7528, 0.3268], ["Si", 0.2458, 0.4989, 0.3254], ["Si", 0.5022, 0.2492, 0.3259], ["Si", 0.7468, 0.9995, 0.3261], ["Si", 0.4984, 0.7463, 0.3259], ["Si", 0.7508, 0.5025, 0.326], ["Si", 0.125, 0.125, 0.2849], ["Si", 0.375, 0.375, 0.2849], ["Si", 0.125, 0.625, 0.2849], ["Si", 0.375, 0.875, 0.2849], ["Si", 0.625, 0.125, 0.2849], ["Si", 0.875, 0.375, 0.2849], ["Si", 0.625, 0.625, 0.2849], ["Si", 0.875, 0.875, 0.2849], ["Si", 0.0, 0.0, 0.2442], ["Si", 0.25, 0.25, 0.2442], ["Si", 0.0, 0.5, 0.2442], ["Si", 0.25, 0.75, 0.2442], ["Si", 0.5, 0.0, 0.2442], ["Si", 0.75, 0.25, 0.2442], ["Si", 0.5, 0.5, 0.2442], ["Si", 0.75, 0.75, 0.2442], ["Si", 0.125, 0.375, 0.2035], ["Si", 0.375, 0.125, 0.2035], ["Si", 0.125, 0.875, 0.2035], ["Si", 0.375, 0.625, 0.2035], ["Si", 0.625, 0.375, 0.2035], ["Si", 0.875, 0.125, 0.2035], ["Si", 0.625, 0.875, 0.2035], ["Si", 0.875, 0.625, 0.2035], ["Si", 0.0, 0.25, 0.1628], ["Si", 0.25, 0.0, 0.1628], ["Si", 0.0, 0.75, 0.1628], ["Si", 0.25, 0.5, 0.1628], ["Si", 0.5, 0.25, 0.1628], ["Si", 0.75, 0.0, 0.1628], ["Si", 0.5, 0.75, 0.1628], ["Si", 0.75, 0.5, 0.1628], ["Si", 0.125, 0.125, 0.1221], ["Si", 0.375, 0.375, 0.1221], ["Si", 0.125, 0.625, 0.1221], ["Si", 0.375, 0.875, 0.1221], ["Si", 0.625, 0.125, 0.1221], ["Si", 0.875, 0.375, 0.1221], ["Si", 0.625, 0.625, 0.1221], ["Si", 0.875, 0.875, 0.1221], ["Si", 0.9977, 0.0001, 0.0817], ["Si", 0.2507, 0.2503, 0.0804], ["Si", 0.9967, 0.4979, 0.079], ["Si", 0.2511, 0.7522, 0.0832], ["Si", 0.498, 0.0006, 0.0805], ["Si", 0.7611, 0.2461, 0.081], ["Si", 0.4977, 0.5047, 0.0827], ["Si", 0.7545, 0.747, 0.0799], ["Si", 0.124, 0.3721, 0.0391], ["Si", 0.3745, 0.1272, 0.038], ["Si", 0.1277, 0.8756, 0.0431], ["Si", 0.3773, 0.6329, 0.0429], ["Si", 0.6144, 0.3636, 0.0484], ["Si", 0.8902, 0.1304, 0.0382], ["Si", 0.6291, 0.8766, 0.0414], ["Si", 0.8748, 0.6223, 0.0346], ["Si", 0.0458, 0.2312, 0.9899], ["Si", 0.2335, 0.008, 0.9999], ["Si", 0.0353, 0.7346, 0.9995], ["Si", 0.2348, 0.5251, 0.0056], ["Si", 0.5244, 0.2397, 0.0005], ["Si", 0.7313, 0.0277, 0.0037], ["Si", 0.5263, 0.7293, 0.0028], ["Si", 0.7471, 0.5503, 0.9801], ["O", 0.1119, 0.4981, 0.6989], ["O", 0.7644, 0.9677, 0.96], ["O", 0.7342, 0.705, 0.4475], ["O", 0.1768, 0.9539, 0.6257], ["O", 0.9503, 0.4411, 0.8933], ["O", 0.7573, 0.4049, 0.5554], ["Nb", 0.0217, 0.4179, 0.658], ["Nb", 0.651, 0.8551, 0.6067], ["O", 0.8832, 0.7524, 0.6726], ["O", 0.4061, 0.8714, 0.6571], ["O", 0.7849, 0.2868, 0.8899], ["O", 0.0977, 0.5091, 0.6169], ["O", 0.9772, 0.7098, 0.4883], ["O", 0.9608, 0.9249, 0.5291], ["Nb", 0.0793, 0.1088, 0.6362], ["O", 0.4844, 0.7473, 0.8799], ["Nb", 0.7881, 0.715, 0.7886], ["Nb", 0.8466, 0.2657, 0.5709], ["O", 0.5264, 0.5513, 0.4449], ["O", 0.5469, 0.055, 0.8376], ["O", 0.7582, 0.0054, 0.4909], ["O", 0.4975, 0.7747, 0.7346], ["O", 0.1207, 0.2952, 0.9468], ["Ge", 0.442, 0.5865, 0.8671], ["O", 0.6115, 0.5161, 0.6877], ["O", 0.7127, 0.1723, 0.5877], ["O", 0.379, 0.377, 0.6586], ["Nb", 0.4436, 0.1418, 0.8769], ["Ge", 0.1475, 0.0827, 0.8495], ["O", 0.4027, 0.635, 0.6631], ["O", 0.2645, 0.399, 0.8858], ["O", 0.5339, 0.4663, 0.6068], ["O", 0.4191, 0.6177, 0.8133], ["Nb", 0.6393, 0.339, 0.915], ["O", 0.2134, 0.2154, 0.613], ["O", 0.5705, 0.1654, 0.5152], ["Nb", 0.6078, 0.6512, 0.4838], ["O", 0.7963, 0.8415, 0.5817], ["O", 0.8744, 0.3763, 0.4193], ["Ge", 0.3789, 0.8468, 0.9276], ["O", 0.6295, 0.1353, 0.9933], ["O", 0.2158, 0.7155, 0.4507], ["O", 0.3739, 0.8719, 0.4194], ["O", 0.876, 0.478, 0.6831], ["O", 0.1298, 0.7761, 0.8383], ["O", 0.9907, 0.0, 0.6768], ["O", 0.6466, 0.7885, 0.808], ["O", 0.121, 0.9707, 0.888], ["Ge", 0.7411, 0.0284, 0.9121], ["O", 0.0376, 0.6942, 0.7548], ["O", 0.09, 0.0135, 0.8062], ["O", 0.5223, 0.7794, 0.4921], ["O", 0.9658, 0.117, 0.5993], ["O", 0.8988, 0.8441, 0.7907], ["O", 0.962, 0.706, 0.8855], ["Ge", 0.5731, 0.1288, 0.5652], ["O", 0.283, 0.4548, 0.5758], ["O", 0.0285, 0.8067, 0.9552], ["Nb", 0.0835, 0.8412, 0.7921], ["O", 0.0562, 0.2527, 0.6707], ["O", 0.701, 0.9063, 0.8807], ["O", 0.6779, 0.4926, 0.8898], ["Nb", 0.8485, 0.5696, 0.8873], ["O", 0.5817, 0.7145, 0.5865], ["O", 0.2543, 0.749, 0.911], ["O", 0.4422, 0.9593, 0.8954], ["Nb", 0.6537, 0.5468, 0.5709], ["O", 0.0662, 0.212, 0.8647], ["O", 0.3013, 0.1234, 0.8429], ["O", 0.5335, 0.0308, 0.4461], ["O", 0.308, 0.4704, 0.9673], ["O", 0.4578, 0.2193, 0.5849], ["O", 0.7114, 0.2262, 0.448], ["O", 0.7379, 0.9678, 0.649], ["O", 0.9953, 0.0474, 0.4539], ["O", 0.1655, 0.7424, 0.68], ["O", 0.2104, 0.1987, 0.4462], ["O", 0.132, 0.6235, 0.989], ["O", 0.6356, 0.7604, 0.6629], ["Nb", 0.7641, 0.6078, 0.6772], ["O", 0.3746, 0.3751, 0.4198], ["Ge", 0.1475, 0.6371, 0.7223], ["O", 0.0592, 0.5072, 0.4463], ["O", 0.9189, 0.2382, 0.9613], ["Ge", 0.4866, 0.4974, 0.6562], ["Ge", 0.6441, 0.1044, 0.4731], ["O", 0.0135, 0.6781, 0.5689], ["Nb", 0.2515, 0.8077, 0.6379], ["O", 0.7586, 0.6569, 0.7372], ["Ge", 0.49, 0.7587, 0.6836], ["Nb", 0.5524, 0.8849, 0.8486], ["Nb", 0.0938, 0.8073, 0.9025], ["Ge", 0.9141, 0.0464, 0.4984], ["O", 0.8874, 0.0835, 0.8984], ["O", 0.3397, 0.1622, 0.9213], ["O", 0.5525, 0.5359, 0.5279], ["O", 0.2477, 0.707, 0.5929], ["Nb", 0.948, 0.2498, 0.9053], ["O", 0.1237, 0.1014, 0.986], ["O", 0.2899, 0.6166, 0.7441], ["O", 0.9131, 0.1897, 0.5238], ["O", 0.5016, 0.3085, 0.8784], ["O", 0.7138, 0.4103, 0.9647], ["O", 0.4937, 0.3086, 0.9577], ["O", 0.873, 0.8762, 0.4176], ["Ge", 0.1622, 0.5801, 0.5728], ["Nb", 0.3798, 0.7397, 0.7761], ["O", 0.8202, 0.5989, 0.8283], ["O", 0.9207, 0.3484, 0.6121], ["Nb", 0.2885, 0.333, 0.9316], ["O", 0.6168, 0.614, 0.9917], ["O", 0.6206, 0.1392, 0.9119], ["Nb", 0.3389, 0.3255, 0.6052], ["O", 0.8123, 0.6173, 0.9416], ["O", 0.411, 0.8667, 0.8123], ["O", 0.1725, 0.566, 0.5202], ["O", 0.7565, 0.5855, 0.6219], ["O", 0.4849, 0.7827, 0.9596], ["Ge", 0.1099, 0.6257, 0.4763], ["O", 0.2321, 0.8371, 0.7628], ["Nb", 0.9059, 0.7587, 0.5371], ["O", 0.554, 0.9779, 0.5813], ["O", 0.287, 0.9344, 0.9616], ["O", 0.7555, 0.6584, 0.5307], ["Ge", 0.87, 0.9068, 0.6666]]}, "definitions": "The barrier for holes is the channel's valence edge less the insulator's, and that for electrons is the insulator's conduction edge less the channel's. By our own rule, the glass's valence edge passes over one filled level for every 20 anions, which in oxides usually puts it 0.2 to 0.7 eV under the highest, and with nitrogen can put it further. Its conduction edge passes over up to as many empty levels that are spread over fewer than ten atoms.", "run_times": ["r²SCAN and HSE06 on the channel's crystal in our DFT code (8 atoms): 26 s on 16 vCPUs (Intel Xeon).", "melt, quench and vibrations of the glass with PET-MAD, 6 runs (99 atoms): 2,229 to 2,612 s each on 4 vCPUs (AMD EPYC).", "r²SCAN relaxation of the glass in our DFT code, 6 runs (99 atoms): 161 to 704 s each on 16 vCPUs (AMD EPYC, Intel Xeon).", "levels of the glass in our DFT code, once with HSE06 and twice with dielectric-dependent PBE0, 6 runs (99 atoms): 422 to 892 s each on 16 vCPUs (AMD EPYC, Intel Xeon).", "melt and quench of the insulator on the channel with PET-MAD, 10 runs (213 atoms): 1,018 to 1,329 s each on 16 vCPUs (AMD EPYC).", "r²SCAN relaxation of the stack in our DFT code, 10 runs (213 atoms): 157 to 333 s each on 16 vCPUs (AMD EPYC, Intel Xeon)."]}